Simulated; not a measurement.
{"formula": "CsRuV2O8", "space_group": "C2/m", "property": "band gap", "method": {"name": "HSE06, without phonons or spin–orbit coupling", "program": "dft", "known_error": "In our one test on a magnet of a 4d or 5d metal HSE06's gap was about 2 eV wider than the measured one, and in 44 magnetic insulators of 3d metals it missed by 0.7 eV on average."}, "notes": ["Whether the gap is direct is judged in the zone of the magnetic cell, which is twice as large as the crystal's primitive cell and folds its bands.", "The remaining notes are on the crystal's structure and ground state.", "r²SCAN can choose the wrong magnetic order, or give one to a crystal that really has none."], "caution": "The crystal's structure or ground state is in some doubt; see the notes after the results.", "values": {"band_gap_eV": 2.22, "gap_type": "direct", "least_direct_gap_eV": 2.22}, "structure": {"cell": {"a": 8.908, "b": 5.578, "c": 8.486, "beta": 94.77}, "sites": [["Cs", "2a", 0, 0, 0], ["Ru", "2c", 0, 0, 0.5], ["V", "4i", 0.3704, 0, 0.6839], ["O", "4i", 0.214, 0, 0.5499], ["O", "4i", 0.3251, 0, 0.8645], ["O", "8j", 0.0213, 0.2416, 0.3415]], "relaxed_in": "r²SCAN", "starting_structure": "a calculated one from the Open Quantum Materials Database"}, "ground_state": {"method": "r²SCAN", "program": "dft", "energy_above_hull_meV_per_atom": 9, "band_gap_eV": 1.04, "magnetic_order": "antiferromagnetic"}, "notes_on_the_results": {"notes": ["The remaining notes are on the crystal's structure and ground state.", "In its magnetic order, a distortion shifts atoms by up to 0.02 Å, which is averaged out in the structure that is given.", "The ground state leaves out spin–orbit coupling, which is strong on Ru, and can change or remove the moments, and with them the order and any gap."]}, "run_times": {"this_property": ["HSE06 single point with band energies (24 atoms, 16 k-points, bands at 1 k-point, spin-polarised): 49 s on 16 vCPUs (Intel Xeon)."]}}